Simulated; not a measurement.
{"formula": "Sr3Ir4Zn2", "space_group": "C2/m", "property": "electric field gradients and quadrupole couplings", "method": {"name": "r²SCAN", "program": "dft", "known_error": "These runs use the DFT code's usual PAW data, as the ground state did."}, "notes": ["The gradients are for atoms at rest. Vzz is the tensor's principal value of largest size. A coupling is the size of eQVzz/h, for the isotope's tabulated quadrupole moment Q (Stone, IAEA, INDC(NDS)-0833, 2021). A site's number counts its element's sites in the structure's order.", "Spin–orbit coupling is left out, which can move the gradients at and beside Ir. In our tests it moved some heavy elements' by next to nothing, and Bi's in Bi₂Se₃ by over half.", "The gradients are those of the magnetic state, whose order, uneven filling of the orbitals or slight distortion can give a site a gradient or an asymmetry that the structure's symmetry forbids. Where it makes a site's atoms differ, the largest is given. An NQR line leaves out the hyperfine field of that order, which would split it.", "The remaining notes are on the crystal's structure and ground state.", "The magnetic orders were compared without spin–orbit coupling, which is strong on Ir, and can change which is lowest."], "caution": "Some of these results are doubtful; see the notes after them.", "values": {"sites": {"Sr1": {"Vzz_1e21_V_per_m2": -12.9, "asymmetry": 0.02, "isotope": "87Sr", "quadrupole_coupling_size_MHz": 95.5, "highest_NQR_line_MHz": 15.9}, "Sr2": {"Vzz_1e21_V_per_m2": -10.2, "asymmetry": 0.61, "isotope": "87Sr", "quadrupole_coupling_size_MHz": 75.0, "highest_NQR_line_MHz": 12.1}, "Ir1": {"Vzz_1e21_V_per_m2": -23.2, "asymmetry": 0.72, "Vzz_axis": "towards a neighbouring Ir", "isotope": "191Ir", "quadrupole_coupling_size_MHz": 457, "highest_NQR_line_MHz": 248}, "Ir2": {"Vzz_1e21_V_per_m2": 16.9, "asymmetry": 0.1, "Vzz_axis": "at 79° to its shortest bond (to Ir)", "isotope": "191Ir", "quadrupole_coupling_size_MHz": 334, "highest_NQR_line_MHz": 167}, "Zn": {"Vzz_1e21_V_per_m2": 10.6, "asymmetry": 0.51, "isotope": "67Zn", "quadrupole_coupling_size_MHz": 31.3, "highest_NQR_line_MHz": 8.96}}}, "structure": {"cell": {"a": 11.124, "b": 4.401, "c": 8.524, "beta": 103.59}, "sites": [["Sr", "2a", 0, 0, 0], ["Sr", "4i", 0.3726, 0, 0.6247], ["Ir", "4i", 0.0813, 0, 0.6289], ["Ir", "4i", 0.2399, 0, 0.9222], ["Zn", "4i", 0.3327, 0, 0.2313]], "relaxed_in": "r²SCAN", "starting_structure": "a calculated one from the Open Quantum Materials Database"}, "ground_state": {"method": "r²SCAN", "program": "dft", "energy_above_hull_meV_per_atom": 1, "magnetic_order": "ferromagnetic", "kind_of_order_is_decided_in_this_method": false}, "notes_on_the_results": {"notes": ["By Löwdin's projections in the DFT code, Ir1's d orbitals hold 8.15 electrons, and dxy + dx²−y² − (dxz + dyz)/2 − dz² is +0.42, with z along the axis of Vzz; Ir2's d orbitals hold 8.14 electrons, and dxy + dx²−y² − (dxz + dyz)/2 − dz² is −0.33, with z along the axis of Vzz. These counts move charge from anions to cations, so they compare only between sites with like neighbours, and to about 0.03 electron. A positive imbalance makes Vzz more positive, but uneven p orbitals, which aren't counted, often outweigh it.", "The gradient at Ir1 and Ir2 is less sure than the known error says.", "At Sr1, Sr2 and Zn, a coarser mesh of k-points may change the gradient by up to a quarter, or by 0.04 × 10²¹ V/m² where it is small.", "The remaining notes are on the crystal's structure and ground state.", "The magnetic order is undecided, since the lowest states are too close to rank with confidence. DFT often gives a metal weak moments that the real one lacks, so this one's may not be real."]}, "run_times": {"this_property": ["r²SCAN single point with electric field gradients (9 atoms, 2,304 k-points, spin-polarised): 2.3 min on 16 vCPUs (Intel Xeon).", "r²SCAN single point with electric field gradients on a coarser k-mesh as a check (9 atoms, 960 k-points, spin-polarised): 2.1 min on 16 vCPUs (Intel Xeon).", "r²SCAN single point (9 atoms, 480 k-points, spin-polarised): 52 s on 16 vCPUs (AMD EPYC).", "Together these used 85 vCPU-minutes."]}}